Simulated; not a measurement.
{"formula": "CsSrBrCl2", "space_group": "P4/mmm", "property": "refractive index and optical absorption", "method": {"name": "r²SCAN+rVV10 by independent particles, moved to HSE06's gap, without excitons, local fields, phonons or spin–orbit coupling", "program": "dft", "known_error": "In our tests on 54 crystals with direct gaps over 1.2 eV, it missed the refractive index measured below the gap by 3% on average, while Abbe numbers were about a quarter too high, and absorption near the edge was often only half the measured."}, "notes": ["The onsets rest on HSE06's gap, which is too narrow in such halides, and leave out excitons, which lower a real edge and so take back part of that error. In our tests on five, that gap lay from 1.5 eV under the measured edge of absorption to 0.3 above it.", "The remaining notes are on the crystal's structure and ground state.", "The gap of a halide in r²SCAN+rVV10 is typically 25 to 35% too narrow, by our tests."], "caution": "Some of these results are doubtful; see the notes after them.", "values": {"refractive_index_at_long_wavelengths": 1.63, "electronic_permittivity": 2.66, "refractive_index_at_589_nm": 1.65, "refractive_index_at_589_nm_by_polarisation": {"across c": 1.65, "along c": 1.66}, "birefringence_at_long_wavelengths": 0.008, "birefringence_at_589_nm": 0.009, "abbe_number": 42, "onset_of_direct_absorption_at_1_per_μm_eV": 6.21, "onset_above_band_gap_eV": 0.23, "onset_of_direct_absorption_at_10_per_μm_eV": 6.97, "direct_absorption_at_589_nm_per_μm": 0, "efficiency_of_an_ideal_solar_cell_0.5_μm_thick_by_direct_absorption_percent": 0.0}, "structure": {"cell": {"a": 5.617, "c": 5.937}, "sites": [["Cs", "1a", 0, 0, 0], ["Sr", "1d", 0.5, 0.5, 0.5], ["Br", "1c", 0.5, 0.5, 0], ["Cl", "2e", 0, 0.5, 0.5]], "relaxed_in": "r²SCAN+rVV10", "starting_structure": "a calculated one from the Alexandria database"}, "ground_state": {"method": "r²SCAN+rVV10", "program": "dft", "energy_above_hull_meV_per_atom": 52, "magnetic_order": "none"}, "notes_on_the_results": {"notes": ["Every transition is moved up by 0.63 eV, which makes the least direct gap 6.15 eV, as in HSE06. The band gap in HSE06 is 5.98 eV, and without phonons nothing is absorbed between the two.", "The transition across r²SCAN+rVV10's least direct gap, at Γ, is allowed: its Kane energy 2|p|²/m is 2.20 eV, as a mean over polarisations (0.00 across c and 6.6 along c). Another strong transition lies only 0.05 eV higher, and isn't counted.", "The polarisations' onsets lie close together: their spread, from where one reaches 1 per μm to where all do, is 0.05 eV.", "Up to 13 eV, the mean ε₂, smoothed by 0.1 eV, has peaks of 5.2 at 7.9 eV, 3.1 at 10.1 eV and 3.0 at 10.6 eV.", "Spin–orbit coupling, which is left out, narrows the least direct gap by 0.12 eV, and may move the onsets by as much."]}, "run_times": {"this_property": ["HSE06 single point (5 atoms, 32 k-points): 9 s on 16 vCPUs (Intel Xeon).", "r²SCAN+rVV10 single point with independent-particle optics (5 atoms, 5×5×5 k-mesh, 60 bands, k·p interpolation between the k-points): 22 s on 4 vCPUs (Intel Xeon).", "r²SCAN+rVV10 single point with independent-particle optics (5 atoms, 5×5×5 k-mesh, 1 k-point for the optics, 25 empty bands): 26 s on 4 vCPUs (Intel Xeon).", "Together these used 5.6 vCPU-minutes."]}}